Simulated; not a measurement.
{"property": "core-level binding energies and their shifts (XPS)", "surface": "bare Cu(111)", "species": "IF5 (iodine pentafluoride), adsorbed whole. Its I is bonded to 1 Cu of the surface; 1 of its F is bonded to 2 Cu of the surface; 4 of its F are each bonded to 1 Cu of the surface.", "structure_from": "r²SCAN+rVV10 in our DFT code relaxed it, after a search with a learned potential. It's the lowest structure found in which the adsorbate stays whole, and its reactions, which may lead lower, weren't searched for. In that functional it lies at -2.78 eV from the clean slab and the free adsorbate.", "series": ["Core levels after adsorption of fluorinating gases on bare Cu(111), changing the gas", "Core levels after adsorption of the compounds MF5 on bare Cu(111), changing the central atom M", "Core levels after adsorption of IF5 on the metals, nitrides and oxides that meet in selective deposition, changing the surface"], "slab": "The slab was cut from the bulk crystal, with 4 atomic layers. The lowest 2 are held at the bulk's places. Here its cell has 64 Cu, I and 5 F in all, on 0.88 nm², which makes 1.14 of the added species per nm².", "definition": "A binding energy is the energy that takes one electron out of that atom's core shell, with the other electrons relaxed and the nuclei held, as in the main line of an X-ray photoelectron spectrum (XPS). It counts from the Fermi level. For a shift from a gas, the clean face's work function is added. A shift is this line less the other, so that a positive one is a higher binding energy. Its initial-state part is the change in the depth of the shell's Kohn–Sham level without a hole, and its final-state part is the rest, which is negative where the hole is better screened. Satellites, multiplets and vibrations are left out.", "method": "Plane-wave PAW DFT in VASP 6.6.1, in r²SCAN, RPBE and PBEsol, all on that one structure, with a cutoff of 450 eV, real-space projectors, Gaussian smearing of 0.15 eV, a shifted 4×4 mesh, and the Coulomb kernel cut off across the vacuum. The PAW files are Cu, I and F. Each energy is the difference of two self-consistent total energies, with and without the hole (ΔSCF). The hole is spherical and has no spin, and the rest of the core is frozen. The runs have no spin. The electron goes to the Fermi level. Our own classical correction, for a charge and its mirror image with the calculated dipole, takes out the repulsion of the hole's periodic images. Charges are Bader's, from critic2, and count the hole's own. They're only a rough guide to a shift, since a hole makes its atom's basin swell, and the border between two atoms of one element moves easily. So a species' gain of Bader electrons overstates what the hole draws from the slab, most of all where its atom is bonded to the surface. A bond here is a distance within about 0.4 Å of the sum of two covalent radii.", "scale": "The calculation gives only differences, so each functional is made to match one measured line of each element, which no shift depends on: I 3d5/2 at 627.56 eV in HI gas (as given by Beach, 1985); F 1s at 694.31 eV in HF gas (as given by Beach, 1985); Cu 2p3/2 at 932.7 eV from the Fermi level in copper (as given by the X-Ray Data Booklet).", "known_errors": "Our lab check was on faces of metals, clean and with atoms or small molecules. r²SCAN missed 19 measured shifts of the substrate's own top atoms by 0.07 eV on average, or 20% of their mean size (RPBE by 0.06 eV and PBEsol by 0.06 eV), and by 0.1 at most, and had the right sign in 15 of the 15 of 0.2 eV or more. It missed 34 binding energies by 0.20 eV on average, or 0.05% (RPBE by 0.26 eV and PBEsol by 0.27 eV), and by 0.7 at most. In a change of those from one species or surface to another it missed by 0.29 eV, or 23% of the changes' mean size. That met our own marks. It had no case like this one, with such a species on this sort of substrate, so these values' errors may be larger. On the molecules by which we chose the PAW files, r²SCAN's shifts differed on average from those of all-electron PySCF, whose whole core relaxes, by 0.05 eV for I (1%; 3 molecules; 0.32 eV in the final-state part alone), 0.03 eV for F (3%; 8 molecules; 0.01 eV in the final-state part alone) and 0.09 eV for Cu (16%; 3 molecules; 0.10 eV in the final-state part alone). In tests on Al, Cu or Ru, a line moved by 0.02 eV on average and 0.07 at most with the holes twice as far apart, at the same coverage (6 holes, in PBEsol); by 0.01 eV on average and 0.02 at most with a finer k-mesh (6 holes, in PBEsol); by 0.04 eV on average and 0.14 at most with a cutoff of 600 eV and exact projectors (6 holes, in r²SCAN). At the top of a tall species the holes' distance moved one by 0.11 eV. No thicker slab of a metal was tested. No shift of a surface species from a free molecule was checked against measurements, and such a one also has the error of the face's vacuum level. The lines are for this coverage, and include the field of the species in the other cells. In three PBEsol tests outside metals, a quarter of the coverage moved a line by 0.14 to 0.37 eV, or 14 to 27% of the species' change to the vacuum level. A line also depends on its structure: bonds 0.02 Å shorter moved one molecule's Hf 4f by 0.22 eV.", "doubts_on_the_structure": ["It counts as whole, but has 1 I–F bond stretched by over 18%, and so has gone part of the way to a reaction."], "substrate": {"about": "Its own lines are of a hole in a supercell of 64 atoms of the bulk crystal, at the slab's calculated lattice. The scales' crystals have lattices of their own, so even a pure metal's line can differ a little from the one that sets its scale.", "binding_energy_eV": {"Cu 2p3/2": {"r²SCAN": 932.8, "RPBE": 932.81, "PBEsol": 932.81}}, "clean_face's_work_function_eV": {"r²SCAN": 4.85, "RPBE": 4.61, "PBEsol": 4.92}, "work_function_with_the_species_in_r²SCAN_eV": 5.23}, "lines": [{"line": "I 3d5/2", "atom": "I1", "which_is": "I in IF5, bonded to 4 F, and to Cu of the surface", "atoms_like_it_with_itself": 1, "bond_lengths_ang": {"F": [2.01, 2.02, 2.13, 2.14], "surface Cu": [2.46]}, "height_over_the_clean_face's_outermost_heavy_atom_ang": 2.3, "binding_energy_eV": {"r²SCAN": 622.53, "RPBE": 622.32, "PBEsol": 622.23}, "shifts": [{"from": "free IF5's I bonded to 5 F", "eV": {"r²SCAN": -6.13, "RPBE": -6.0, "PBEsol": -5.75}, "initial-state_part_in_r²SCAN_eV": -2.31, "final-state_part_in_r²SCAN_eV": -3.82}], "in_r²SCAN": {"bader_charge_without_and_with_the_hole_e": [1.88, 1.54], "species'_gain_of_bader_electrons_with_the_hole": 1.05, "correction_for_the_hole's_images_already_included_eV": 0.0}}, {"line": "F 1s", "atom": "F2", "which_is": "F in IF5, bonded to 2 Cu of the surface", "atoms_like_it_with_itself": 1, "bond_lengths_ang": {"surface Cu": [2.1, 2.11]}, "height_over_the_clean_face's_outermost_heavy_atom_ang": 1.7, "binding_energy_eV": {"r²SCAN": 683.0, "RPBE": 682.99, "PBEsol": 683.08}, "shifts": [{"from": "free IF5's F bonded to I (the mean of 5 such atoms, at 693.06 eV in r²SCAN, which lie from 692.84 to 693.90)", "eV": {"r²SCAN": -5.2, "RPBE": -5.22, "PBEsol": -5.0}, "initial-state_part_in_r²SCAN_eV": -1.83, "final-state_part_in_r²SCAN_eV": -3.37}], "in_r²SCAN": {"bader_charge_without_and_with_the_hole_e": [-0.71, -0.07], "species'_gain_of_bader_electrons_with_the_hole": 0.51, "correction_for_the_hole's_images_already_included_eV": -0.01}}, {"line": "F 1s", "atom": "F3", "which_is": "F in IF5, bonded to I, and to Cu of the surface", "atoms_like_it_with_itself": 2, "bond_lengths_ang": {"I": [2.13], "surface Cu": [2.12]}, "height_over_the_clean_face's_outermost_heavy_atom_ang": 2.1, "binding_energy_eV": {"r²SCAN": 683.27, "RPBE": 683.24, "PBEsol": 683.3}, "shifts": [{"from": "free IF5's F bonded to I (the mean of 5 such atoms, at 693.06 eV in r²SCAN, which lie from 692.84 to 693.90)", "eV": {"r²SCAN": -4.93, "RPBE": -4.97, "PBEsol": -4.78}, "initial-state_part_in_r²SCAN_eV": -1.73, "final-state_part_in_r²SCAN_eV": -3.2}], "in_r²SCAN": {"bader_charge_without_and_with_the_hole_e": [-0.68, -0.05], "species'_gain_of_bader_electrons_with_the_hole": 0.55, "correction_for_the_hole's_images_already_included_eV": -0.02}}, {"line": "F 1s", "atom": "F4", "which_is": "F in IF5, bonded to I, and to Cu of the surface", "atoms_like_it_with_itself": 2, "bond_lengths_ang": {"I": [2.01], "surface Cu": [2.27]}, "height_over_the_clean_face's_outermost_heavy_atom_ang": 2.3, "binding_energy_eV": {"r²SCAN": 683.7, "RPBE": 683.63, "PBEsol": 683.69}, "shifts": [{"from": "free IF5's F bonded to I (the mean of 5 such atoms, at 693.06 eV in r²SCAN, which lie from 692.84 to 693.90)", "eV": {"r²SCAN": -4.5, "RPBE": -4.58, "PBEsol": -4.39}, "initial-state_part_in_r²SCAN_eV": -1.22, "final-state_part_in_r²SCAN_eV": -3.28}], "in_r²SCAN": {"bader_charge_without_and_with_the_hole_e": [-0.66, -0.04], "species'_gain_of_bader_electrons_with_the_hole": 0.68, "correction_for_the_hole's_images_already_included_eV": -0.01}}, {"line": "Cu 2p3/2", "atom": "Cu5", "which_is": "surface Cu bonded to 9 Cu, and to F of the species", "atoms_like_it_with_itself": 6, "bond_lengths_ang": {"Cu": "2.48 to 2.60", "species F": [2.12]}, "height_over_the_clean_face's_outermost_heavy_atom_ang": 0.1, "binding_energy_eV": {"r²SCAN": 932.4, "RPBE": 932.4, "PBEsol": 932.4}, "shifts": [{"from": "the substrate's own line", "eV": {"r²SCAN": -0.4, "RPBE": -0.41, "PBEsol": -0.42}, "initial-state_part_in_r²SCAN_eV": -0.49, "final-state_part_in_r²SCAN_eV": 0.09}], "in_r²SCAN": {"bader_charge_without_and_with_the_hole_e": [0.18, 0.68], "range_of_the_like_atoms'_initial-state_shifts_from_this_one_eV": [-0.09, 0.01], "correction_for_the_hole's_images_already_included_eV": 0.0}}, {"line": "Cu 2p3/2", "atom": "Cu6", "which_is": "surface Cu bonded to 9 Cu, and to I of the species", "atoms_like_it_with_itself": 1, "bond_lengths_ang": {"Cu": "2.35 to 2.64", "species I": [2.46]}, "height_over_the_clean_face's_outermost_heavy_atom_ang": -0.2, "binding_energy_eV": {"r²SCAN": 933.09, "RPBE": 933.08, "PBEsol": 933.07}, "shifts": [{"from": "the substrate's own line", "eV": {"r²SCAN": 0.29, "RPBE": 0.27, "PBEsol": 0.26}, "initial-state_part_in_r²SCAN_eV": 0.2, "final-state_part_in_r²SCAN_eV": 0.09}], "in_r²SCAN": {"bader_charge_without_and_with_the_hole_e": [0.0, 0.49], "correction_for_the_hole's_images_already_included_eV": 0.0}}], "agreement_of_the_functionals": {"shifts_whose_sign_they_agree_on": 6, "shifts_whose_sign_they_disagree_on": 0, "their_mean_span": "0.17 eV, or 5% of the shifts' mean size"}, "clean_face's_top_atoms'_binding_energies_in_r²SCAN_eV": ["Cu bonded to 9 Cu, 0.0 Å deep: 932.48", "Cu bonded to 12 Cu, 2.0 Å deep: 932.77"], "structure": {"about": "In Å, with z along the outward normal. The atoms with lines are numbered, and the rest of the species and the slab's nearest atoms follow.", "cell_ang": [[10.07, 0.0, 0.0], [-5.035, 8.721, 0.0], [0.0, 0.0, 19.0]], "atoms": ["I1 0.00 0.00 0.00", "F2 2.02 -1.16 -0.57", "F3 1.62 1.37 -0.21", "F4 -0.79 1.85 -0.02", "Cu5 1.52 2.08 -2.21", "Cu6 0.15 -0.09 -2.45", "F -0.38 -2.09 -0.21", "F -2.00 -0.25 -0.03", "Cu 2.78 -0.13 -2.24", "Cu 1.50 -2.34 -2.24", "Cu -1.04 -2.35 -2.21", "Cu -2.37 -0.12 -2.26", "Cu -1.08 2.12 -2.26", "Cu -1.07 0.62 -4.34", "Cu 0.23 -1.60 -4.31", "Cu 1.50 0.60 -4.31", "Cu 2.74 4.23 -2.30", "Cu 4.02 2.06 -2.30", "Cu 2.73 2.77 -4.30", "Cu 0.23 4.25 -2.29", "Cu 0.23 2.75 -4.28", "Cu -0.99 6.39 -2.31", "Cu 5.26 4.21 -2.30", "Cu 2.77 7.14 -4.28", "Cu 1.48 6.40 -2.29", "Cu -2.30 7.14 -4.30", "Cu 3.98 0.59 -4.30", "Cu 1.49 4.96 -4.32"]}, "run_times": ["the ground state of a slab in VASP, in PBEsol and then RPBE and then r²SCAN (70 atoms): 1,952 s on 16 vCPUs (AMD EPYC).", "a core hole of a slab in VASP, in PBEsol and then RPBE and then r²SCAN, 6 runs (70 atoms): 1,465 to 4,477 s each on 16 vCPUs (AMD EPYC)."]}